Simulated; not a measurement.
{"formula": "Ca2Cu2Al3", "space_group": "C2/m", "property": "surface energy and work function", "of": {"face": "(0 1 0)", "termination": "Ca2Cu2Al3, with Ca2Cu2Al3 at 2.07 Å beneath it as cut"}, "method": {"name": "r²SCAN on a slab", "program": "dft", "known_error": "In our r²SCAN tests, work functions were 0.2 eV too low on average and up to 0.7 (37 faces of 16 crystals), and five elements' mean surface energies within 21% of measurement; compounds' are untested."}, "notes": ["The surface stress is rough: in our test on one face of a metal, it went from 0.8 to 1.9 N/m with the mesh and the thickness.", "The cut breaks 18.1 Ca–Al (3.24 to 3.43 Å), 12.1 Cu–Al (2.49 to 2.60 Å), 6.0 Ca–Cu (3.19 Å), 3.0 Al–Al (2.78 Å) and 3.0 Ca–Ca (3.59 Å) bonds per nm², for the two new faces together.", "The slab is bare and stoichiometric. A learned potential (PET-OMat) chose its cut and starting positions, from which r²SCAN relaxed it. A reconstruction may have been missed, and no other thickness was tried."], "values": {"surface_energy_J_per_m2": 1.21, "work_function_eV": 3.64, "tensile_surface_stress_averaged_over_directions_N_per_m": 1.4, "outer_atoms_move_out_from_slab_middle_A": {"Ca": 0.23, "Cu": -0.14, "Al": -0.03}}, "structure": {"cell": {"a": 10.71, "b": 4.137, "c": 7.231, "beta": 121.03}, "sites": [["Ca", "4i", 0.3623, 0, 0.2297], ["Cu", "4i", 0.3735, 0, 0.7982], ["Al", "2a", 0, 0, 0], ["Al", "4i", 0.1491, 0, 0.4351]], "relaxed_in": "r²SCAN", "starting_structure": "a calculated one from the Alexandria database", "slab": {"atoms": 35, "thickness_A": 10.3, "surface_cell": {"a": 7.23, "b": 9.34, "gamma": 79.4}}}, "ground_state": {"method": "r²SCAN", "program": "dft", "energy_above_hull_meV_per_atom": 16, "magnetic_order": "none"}, "run_times": {"this_property": ["The learned potential PET-OMat, first guess at the structure, which DFT may not use (7 atoms): 9 s on 4 vCPUs (Intel Xeon).", "The learned potential PET-OMat, screening and relaxations of candidate slabs, 3 runs (at most 112 atoms): from 48 s (1 face) to 3.2 min (14 faces) on 16 vCPUs (AMD EPYC), summing to 4.8 min.", "r²SCAN relaxation in a fixed cell, 6 runs (cell with vacuum): from 20 s (21 atoms, 81 k-points, 4 steps) to 2.7 min (42 atoms, 27 k-points, 5 steps) on 16 vCPUs, summing to 6.5 min.", "r²SCAN single point, 11 runs: from 23 s (7 atoms, 2,156 k-points) to 86 s (21 atoms, 196 k-points, cell with vacuum) on 16 vCPUs, summing to 9.2 min.", "Together these used 5.4 vCPU-hours.", "These runs were for 6 cuts of its faces together."]}}